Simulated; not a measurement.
{"formula": "VBO3", "space_group": "R-3c", "property": "refractive index and optical absorption", "method": {"name": "r²SCAN+U by independent particles, moved to HSE06's gap, without excitons, local fields, phonons or spin–orbit coupling", "program": "dft", "known_error": "We have no test on magnets, and in our tests on 54 other crystals with direct gaps over 1.2 eV, it missed the refractive index measured below the gap by 3% on average."}, "notes": ["The onsets share the error of HSE06's gap. In our tests on seven magnetic oxides of Ti or V, HSE06's gap was 0.9 to 2.2 eV wider than the measured one.", "The remaining notes are on the crystal's structure and ground state.", "The measured crystal that matches it was made under high pressure, and may be only metastable at normal pressure.", "In our tests on oxides, the gap in r²SCAN with a U missed measured ones by 0.5 eV on average, and was about as often too wide as too narrow.", "r²SCAN+U can choose the wrong magnetic order, or give one to a crystal that really has none."], "caution": "Some of these results are doubtful; see the notes after them.", "structure": {"cell": {"a": 4.628, "c": 14.55}, "sites": [["V", "6b", 0, 0, 0], ["B", "6a", 0, 0, 0.25], ["O", "18e", 0.2976, 0, 0.25]], "relaxed_in": "r²SCAN+U (U = 1 eV on V)", "starting_structure": "a measured one from the Crystallography Open Database"}, "values": {"refractive_index_at_long_wavelengths": 1.99, "electronic_permittivity": 3.95, "refractive_index_at_589_nm": 2.05, "refractive_index_at_589_nm_by_polarisation": {"across c": 2.06, "along c": 2.01}, "birefringence_at_long_wavelengths": 0.054, "birefringence_at_589_nm": 0.053, "abbe_number": 18, "onset_of_direct_absorption_at_1_per_μm_eV": 3.14, "onset_above_band_gap_eV": 0.32, "onset_of_direct_absorption_at_10_per_μm_eV": 3.5, "direct_absorption_at_589_nm_per_μm": 0, "efficiency_of_an_ideal_solar_cell_0.5_μm_thick_by_direct_absorption_percent": 3.3}, "ground_state": {"method": "r²SCAN+U", "program": "dft", "energy_above_hull_meV_per_atom": 0, "magnetic_order": "ferromagnetic"}, "notes_on_the_results": {"notes": ["Every transition is moved up by 1.71 eV, which makes the least direct gap 2.92 eV, as in HSE06. The band gap in HSE06 is 2.82 eV, and without phonons nothing is absorbed between the two.", "The transition across r²SCAN+U's least direct gap, at Γ, is forbidden or nearly so: its Kane energy 2|p|²/m is under 0.01 eV. No transition at that point up to 3.0 eV higher has a mean Kane energy of 1 eV.", "Some polarisation reaches 1 per μm at 3.10 eV, and at 3.44 eV all of them do, a spread of 0.34 eV. By axis, it is first reached at 3.10 eV across c and 3.44 eV along c.", "Up to 10 eV, the mean ε₂, smoothed, has peaks of 2.5 at 3.7 eV, 2.7 at 5.7 eV, 2.7 at 7.5 eV and 5.3 at 9.2 eV.", "Sunlight (AM1.5G) offers 2.9 mA/cm² above the band gap of 2.82 eV, of which a film 500 nm thick on a mirror, with no reflection at its front, absorbs 1.4. With only the radiative loss of a perfect absorber with that gap, a film's efficiency would be 3.3%. That is as uncertain as the absorption near the edge.", "The shift exceeds the gap that it corrects, so the strength of the absorption near the edge is uncertain. Where that absorption is strong, the index is uncertain too, even at long wavelengths. In a magnet one shift for all transitions is crude, and those within an ion's own shell, which colour many such crystals, are missing."]}, "run_times": {"this_property": ["HSE06 single point with band energies (10 atoms, 108 k-points, bands at 1 k-point, spin-polarised): 23 s on 16 vCPUs (AMD EPYC).", "r²SCAN+U single point with independent-particle optics, 2 runs (10 atoms, 8×8×8 k-mesh, spin-polarised): 33 s (1 k-point for the optics, 23 empty bands) and 16 min (34 empty bands) on 4 vCPUs (Intel Xeon).", "Together these used 71 vCPU-minutes."]}}